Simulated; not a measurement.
{"formula": "CeSF", "space_group": "P4/nmm", "property": "infrared spectrum", "method": {"name": "r²SCAN+U (U = 1 eV on Ce), from the harmonic vibrations at Γ and the Born charges, with those charges from Berry phases, and with the electronic permittivity in PBEsol+U (U = 4 eV on Ce)", "program": "dft", "known_error": "In our tests of r²SCAN on 200 measured infrared and Raman lines of 41 crystals, half of the frequencies were within 1.6% and nine in ten within 7%, soft ones worst, but no intensity was compared with a measurement; none of those tests was on a magnet or was in r²SCAN+U."}, "notes": ["By symmetry, the optical modes are 2A1g + B1g + 3Eg, seen in Raman spectra alone; and 2A2u + 2Eu, seen in infrared spectra alone.", "Only a few kinds of bond are examined in naming a mode's motion, so it may also stretch others.", "The magnetic order has less symmetry than the atoms, and the modes are averaged over its domains, so any splitting that it causes is left out.", "The lines are at their harmonic, transverse frequencies. Stability away from Γ wasn't calculated. Intensities are areas, averaged over directions and for a mole of the formula as it's written. A relative one has the largest as 100, and is null where symmetry forbids the line. Brackets give the direction of the field that is absorbed. Only the main shares of the kinetic energy are given.", "The remaining notes are on the crystal's structure and ground state.", "r²SCAN leaves the 4f electron of trivalent Ce at the Fermi level, which can make an insulator a metal. A partly filled 4f shell has several states in r²SCAN, and a calculation can end in one that is up to 0.1 eV per atom above the lowest.", "Beside the open 4f shell of trivalent Ce, Eu or Yb, the gap in r²SCAN usually opens at the 4f levels, and was 4 to 8 times too narrow in our tests on five oxides.", "r²SCAN can choose the wrong magnetic order, or give one to a crystal that really has none."], "caution": "The crystal's structure or ground state is in some doubt; see the notes after the results.", "values": {"infrared_active_lines": 4, "strongest_line_cm-1": 181, "its_intensity_km_per_mol": 1050, "total_intensity_km_per_mol": 1540, "highest_polar_longitudinal_frequency_cm-1": 394, "lines": [{"frequency_cm-1": 86, "symmetry": "Eg", "relative_intensity": null, "raman_active": true, "kinetic_energy": "Ce 96%"}, {"frequency_cm-1": 163, "symmetry": "A1g", "relative_intensity": null, "raman_active": true, "kinetic_energy": "Ce 99%"}, {"frequency_cm-1": 181, "symmetry": "Eu (⊥ c)", "relative_intensity": 100, "raman_active": false, "kinetic_energy": "S 41%, F 32%, Ce 27%"}, {"frequency_cm-1": 185, "symmetry": "A2u (∥ c)", "relative_intensity": 38, "raman_active": false, "kinetic_energy": "S 51%, Ce 27%, F 22%"}, {"frequency_cm-1": 206, "symmetry": "Eu (⊥ c)", "relative_intensity": 1, "raman_active": false, "kinetic_energy": "F 58%, S 42%"}, {"frequency_cm-1": 224, "symmetry": "Eg", "relative_intensity": null, "raman_active": true, "kinetic_energy": "S 91%"}, {"frequency_cm-1": 252, "symmetry": "B1g", "relative_intensity": null, "raman_active": true, "kinetic_energy": "F 100%", "motion": "stretches Ce–F"}, {"frequency_cm-1": 256, "symmetry": "A1g", "relative_intensity": null, "raman_active": true, "kinetic_energy": "S 99%"}, {"frequency_cm-1": 285, "symmetry": "Eg", "relative_intensity": null, "raman_active": true, "kinetic_energy": "F 95%", "motion": "stretches Ce–F"}, {"frequency_cm-1": 343, "symmetry": "A2u (∥ c)", "relative_intensity": 8, "raman_active": false, "kinetic_energy": "F 68%, S 32%", "motion": "stretches Ce–F"}]}, "structure": {"origin_choice": 2, "cell": {"a": 3.993, "c": 6.96}, "sites": [["Ce", "2c", 0.25, 0.25, 0.2303], ["S", "2c", 0.25, 0.25, 0.6501], ["F", "2a", 0.75, 0.25, 0]], "relaxed_in": "r²SCAN", "starting_structure": "a measured one from the Crystallography Open Database"}, "ground_state": {"method": "r²SCAN", "program": "dft", "energy_above_hull_meV_per_atom": 0, "magnetic_order": "ferromagnetic", "kind_of_order_is_decided_in_this_method": false}, "notes_on_the_results": {"notes": ["In r²SCAN the gap is under 0.3 eV, so the crystal was relaxed again in r²SCAN+U, with a U of 1 eV on Ce. These results are for that crystal, and the structure that is given is the one from which it began. The new cell is 0.4% larger, and its gap on the k-mesh is 0.79 eV. HSE06 gave no electronic permittivity. The response to a field didn't converge with the k-points of our usual mesh, and no finer one was run. So PBEsol stood in for HSE06, with a U of 4 eV on Ce. In our tests PBEsol+U's value was 8 to 34% above HSE06's in seven magnets, and 81% in one with a narrow gap, so it doesn't compare well with another crystal's in HSE06.", "The Born charges, as means over directions and each element's atoms, are 4.34 for Ce, −2.52 for S and −1.82 for F. A line's dipole needn't follow from the mean Born charges, since their principal values run from −2.96 to −1.65 for S and from −2.35 to −1.55 for F.", "The remaining notes are on the crystal's structure and ground state.", "The magnetic order is undecided, since the lowest states are too close to rank with confidence.", "The gap depends on the order: in r²SCAN and on the same k-points, another state, with opposed spins and no net moment, has a gap that is 0.11 eV wider.", "A distortion to a lower symmetry strains the crystal by up to 0.3%, which is averaged out in the structure that is given."]}, "run_times": {"this_property": ["r²SCAN+U single point, 5 runs (6 atoms, spin-polarised): from 14 s (75 k-points, light settings) to 88 s (512 k-points) on 4 vCPUs (AMD EPYC), summing to 2.8 min.", "r²SCAN+U search for the lowest filling of the orbitals, 2 runs (6 atoms, 32 k-points, spin-polarised, light settings): 11 to 41 s each on 4 vCPUs (AMD EPYC).", "r²SCAN+U relaxation (6 atoms, 150 k-points, spin-polarised, 6 steps): 89 s on 4 vCPUs (AMD EPYC).", "r²SCAN+U relaxation (6 atoms, 392 k-points, spin-polarised, 4 steps): 45 s on 16 vCPUs (AMD EPYC).", "r²SCAN+U single point with band energies (6 atoms, 392 k-points, bands at 187 k-points, spin-polarised): 27 s on 16 vCPUs (AMD EPYC).", "r²SCAN+U single point with band energies (6 atoms, 392 k-points, bands at 4 k-points, spin-polarised): 62 s on 4 vCPUs (AMD EPYC).", "r²SCAN+U finite-difference Γ-point phonons with their ground state (6 atoms, 392 k-points, spin-polarised): 3.2 min on 16 vCPUs (AMD EPYC).", "r²SCAN+U single point with Berry-phase polarisation, 5 runs (6 atoms, 486 k-points, spin-polarised): 75 s to 2.1 min each on 4 vCPUs (AMD EPYC), summing to 9.2 min.", "r²SCAN+U single point with Berry-phase polarisation, 4 runs (6 atoms, 486 k-points, spin-polarised): 53 s to 1.7 min each on 16 vCPUs (AMD EPYC), summing to 5.7 min.", "HSE06 single point (6 atoms, 64 k-points, spin-polarised): 70 s on 16 vCPUs (AMD EPYC).", "HSE06 DFPT permittivity and Born charges with their ground state (6 atoms, 64 k-points, spin-polarised): 15 min on 16 vCPUs (AMD EPYC).", "PBEsol+U single point, 5 runs (6 atoms, spin-polarised): from 8 s (75 k-points, light settings) to 34 s (392 k-points) on 4 vCPUs (AMD EPYC), summing to 76 s.", "PBEsol+U search for the lowest filling of the orbitals, 2 runs (6 atoms, 32 k-points, spin-polarised, light settings): 6 to 73 s each on 4 vCPUs (AMD EPYC).", "PBEsol+U single point with band energies, 2 runs (6 atoms, 392 k-points, spin-polarised): 32 s (bands at 4 k-points) and 38 s (bands at 109 k-points) on 4 vCPUs (AMD EPYC).", "PBEsol+U DFPT permittivity and Born charges with their ground state (6 atoms, 192 k-points, 384-point k-mesh for the field's response in a reduced basis, 864-point k-mesh for the sum of the electric susceptibility, spin-polarised): 93 s on 16 vCPUs (AMD EPYC).", "Together these used 8.6 vCPU-hours."]}}